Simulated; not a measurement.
{"material": "amorphous SiO₂/largely crystalline HfO₂ with an oxide layer of 75% Th and 25% Sr", "family": "dipole layers between amorphous silica and largely crystalline hafnia", "design": {"dopant": "Sr", "codopant": "Th", "share": 75}, "added_cations_1e14_per_cm2": {"Sr": 1.81, "Th": 5.44}, "method": "Learned potentials made this structure. NEP89 quenched the two films, and PET-MAD relaxed them, and then, with every mass set to 25 u, melted the middle of the stack at 5000 K, held it at 3200 K for 4.5 ps, cooled it to 1400 K in 9 ps and then to 100 K, and relaxed it. r²SCAN at 500 eV (PAW, Γ point, dipole correction) then relaxed it for up to 12 steps, towards 0.12 eV/Å. Atoms tagged 0 stayed where the potentials put them, and those tagged 2 moved as one body. The undoped stacks' and crystalline oxides' values were calculated beforehand in the DFT code, with the same PAW files. A threshold shift is the vacuum step of a blank, which is the same stack with a layer of HfO₂, less this stack's.", "check_against_measurements": "This method missed its check: for six elements, differences between mean shifts were 0.32 V off, where 0.25 was allowed and predicting no change gives 0.44. That supports a large change's direction, and not its size. The other quantities are unchecked. Measured with Sr alone, in other stacks: the most negative of five caps of unknown dose (Kirsch et al., Applied Physics Letters, 2008), whose shifts were 0.25 to 0.6 V in size (Sivasubramani et al., VLSI Symposium 2007). No measured shift was compared for Th.", "limits": "There is no silicon channel, gate metal or fixed charge, and the layer was put at the interface by hand. The potentials have no explicit long-range electrostatics. PET-MAD's energies favour large dipoles more than r²SCAN's do, so it probably exaggerates differences between layers. The slab's free faces can set its gap. The melt's height is fixed by an assumed volume for each oxide, which the added thickness mostly repeats.", "note": "This is one small glass. Its step scatters from glass to glass by 0.6 to 1.2 V, depending on the layer, so only the mean of many is a prediction. A state's shares are as the DFT code divides it among the atoms, and another division would give other shares.", "zero_of_the_shifts": "The blank only adds HfO₂ to HfO₂, which should shift nothing, yet its vacuum step lies 0.26 ± 0.05 V from that of the stack with no layer, for an unknown cause. So the zero of these shifts is unsure by about that much, and those from the blank were mostly more negative than the measured ones.", "threshold_shift_of_all_cells_V": {"mean": -0.555, "standard_error": 0.072, "cells": 128, "mean_from_the_stack_with_no_layer": -0.291}, "r2SCAN": {"vacuum_step_hafnia_less_silica_eV": -0.969, "slab_gap_eV": 3.89, "highest_filled_state_shares": {"O": 0.94, "Si": 0.0, "Hf": 0.06, "Th": 0.0, "Sr": 0.0}, "lowest_empty_state_shares": {"O": 0.41, "Si": 0.03, "Hf": 0.02, "Th": 0.48, "Sr": 0.06}, "threshold_shift_V": -0.453, "largest_force_left_eV_per_angstrom": 0.703, "dopants": {"Sr": {"effective_coordination_number": 5.26, "oxygen_bond_angstrom": 2.515, "share_of_its_oxygens_on_Si": 0.73, "share_of_its_oxygens_on_Hf": 0.18}, "Th": {"effective_coordination_number": 5.92, "oxygen_bond_angstrom": 2.35, "share_of_its_oxygens_on_Si": 0.52, "share_of_its_oxygens_on_Hf": 0.4}}, "Si_O_Si_bridges": 40, "oxygens_on_one_Si": 16, "O_O_bonds": 0}, "structure_from_the_learned_potentials": {"cell_angstrom": [10.5, 10.5, 30.0], "elements": "O O Si O O O O O O Si Si O Si Si Si O O O Si O O O Si O O O Si Si O O Si O O O Si O Si O O Si O O O O O Si O Si O Si Si O O Si Si Si O O O O O Si O O O O Si Si O O O O Hf Hf O Hf O O Hf O Hf O O Hf Hf O Hf O Hf O O O O O O Hf O O O O O Hf O Hf O O Hf Hf O O Hf O O O O O O O O O Hf O O O O Hf O O Hf Hf Hf O O Hf O Hf Hf O O O O O Hf O O O O O Th Th Th Sr Sr O Th Th O O O O O O O O O Th", "tags": "1000010001111101010001000001111010010001110111011001110010010001001010101112121211112221212222111111221111212121222121221211221211112222222211221111111111111111111111", "positions_angstrom": [[5.248, 4.328, 10.397], [2.27, 1.735, 8.639], [4.449, 5.534, 6.442], [8.019, 7.15, 5.449], [8.524, 3.012, 6.673], [1.353, 3.902, 10.19], [5.318, 6.712, 5.701], [0.569, 9.319, 8.889], [6.514, 10.289, 7.939], [3.052, 0.815, 9.762], [3.341, 6.37, 12.41], [5.801, 8.554, 9.945], [0.24, 8.658, 13.578], [2.126, 0.397, 12.826], [6.81, 8.898, 8.757], [0.352, 1.365, 15.996], [5.598, 1.404, 6.076], [8.337, 9.061, 9.409], [6.651, 0.181, 6.341], [6.735, 7.722, 7.647], [9.37, 0.597, 8.093], [1.395, 1.652, 13.63], [8.494, 4.187, 7.786], [1.124, 5.967, 8.564], [9.398, 8.479, 7.14], [2.342, 7.92, 7.418], [1.857, 1.486, 7.051], [10.208, 3.787, 10.298], [4.598, 1.191, 9.998], [2.686, 6.759, 13.846], [6.511, 6.418, 15.944], [7.057, 4.287, 8.486], [5.034, 2.369, 12.251], [2.818, 5.676, 6.348], [5.484, 4.293, 8.831], [7.323, 0.81, 13.776], [4.62, 2.615, 6.574], [8.17, 0.663, 5.904], [8.886, 5.684, 7.37], [5.574, 8.548, 11.549], [3.322, 10.411, 13.791], [6.726, 4.321, 12.663], [1.88, 10.378, 6.819], [4.084, 4.92, 12.575], [9.617, 2.872, 11.451], [1.239, 5.547, 10.141], [4.791, 5.529, 8.037], [1.437, 2.321, 15.206], [6.903, 8.082, 12.336], [1.972, 9.331, 8.053], [1.638, 6.504, 7.098], [5.378, 7.295, 15.076], [1.09, 9.626, 12.558], [5.335, 4.023, 11.994], [9.27, 1.555, 6.769], [6.573, 7.714, 6.027], [4.337, 7.579, 11.943], [0.367, 1.914, 6.492], [4.869, 4.063, 5.842], [5.27, 10.109, 11.994], [4.868, 2.918, 8.176], [9.285, 6.987, 6.488], [3.149, 9.836, 9.045], [6.358, 4.834, 16.276], [9.59, 3.572, 8.814], [6.321, 9.27, 5.554], [5.532, 1.085, 11.3], [9.541, 9.507, 8.396], [2.384, 0.843, 11.258], [3.066, 2.214, 6.254], [2.242, 6.285, 11.152], [0.346, 6.641, 6.096], [6.587, 3.583, 17.834], [8.326, 4.585, 20.398], [6.925, 9.194, 18.872], [3.085, 0.76, 23.014], [6.648, 8.448, 21.015], [8.334, 9.851, 22.535], [5.075, 9.834, 20.361], [6.583, 7.446, 24.548], [9.918, 2.017, 19.232], [4.94, 5.682, 18.904], [3.102, 3.107, 20.468], [6.808, 0.095, 17.451], [10.084, 6.007, 23.025], [3.08, 4.633, 24.499], [8.338, 3.343, 24.121], [9.794, 8.691, 19.891], [4.836, 8.594, 24.119], [8.331, 6.206, 19.122], [1.336, 7.123, 22.733], [4.833, 1.878, 22.728], [4.835, 7.126, 22.73], [3.082, 9.884, 24.482], [2.822, 6.904, 16.804], [8.153, 9.846, 20.421], [8.535, 0.607, 18.654], [10.001, 3.289, 20.757], [1.053, 8.748, 15.018], [1.667, 8.054, 19.505], [10.083, 7.446, 24.548], [3.085, 6.006, 23.025], [6.555, 7.246, 17.32], [1.389, 4.254, 20.395], [4.995, 0.411, 18.599], [10.012, 0.565, 20.906], [6.584, 6.01, 23.022], [3.114, 6.73, 18.867], [10.088, 2.193, 24.542], [8.321, 9.752, 16.297], [8.335, 8.597, 24.12], [0.888, 0.398, 18.789], [8.34, 4.602, 22.542], [1.339, 1.877, 22.723], [1.33, 9.849, 22.535], [6.604, 0.611, 20.923], [6.587, 9.889, 24.491], [4.462, 8.135, 19.448], [4.84, 9.85, 22.536], [10.089, 4.635, 24.499], [1.168, 9.756, 20.424], [3.084, 2.19, 24.548], [8.616, 3.491, 18.542], [1.347, 5.55, 18.769], [4.83, 4.599, 22.542], [4.834, 3.342, 24.123], [10.206, 5.797, 20.867], [6.585, 4.636, 24.493], [4.768, 4.273, 20.373], [6.409, 7.175, 19.361], [10.283, 6.905, 19.102], [3.062, 0.11, 20.646], [8.333, 7.126, 22.731], [10.086, 0.758, 23.015], [6.584, 2.196, 24.544], [1.335, 8.593, 24.12], [6.584, 0.76, 23.016], [3.087, 7.443, 24.551], [10.084, 9.887, 24.49], [8.336, 1.877, 22.728], [3.061, 5.704, 20.778], [6.607, 3.473, 19.984], [1.337, 3.342, 24.121], [1.335, 4.598, 22.54], [2.896, 2.204, 15.938], [1.147, 2.933, 18.767], [6.558, 5.752, 20.945], [5.572, 10.048, 15.836], [0.123, 9.834, 16.879], [3.06, 1.635, 18.317], [3.581, 8.777, 15.46], [5.141, 1.846, 14.761], [8.352, 6.004, 12.606], [2.53, 9.945, 16.966], [7.194, 8.965, 14.52], [1.086, 6.14, 15.493], [9.316, 9.464, 13.542], [4.656, 3.217, 18.355], [10.43, 7.36, 17.113], [6.664, 1.985, 16.767], [10.129, 5.446, 10.68], [7.825, 6.748, 14.988], [10.466, 7.07, 13.493], [1.026, 3.926, 15.153], [7.106, 1.183, 10.977], [8.786, 1.027, 12.358]]}, "structure_after_r2SCAN": {"cell_angstrom": [10.5, 10.5, 30.0], "elements": "O O Si O O O O O O Si Si O Si Si Si O O O Si O O O Si O O O Si Si O O Si O O O Si O Si O O Si O O O O O Si O Si O Si Si O O Si Si Si O O O O O Si O O O O Si Si O O O O Hf Hf O Hf O O Hf O Hf O O Hf Hf O Hf O Hf O O O O O O Hf O O O O O Hf O Hf O O Hf Hf O O Hf O O O O O O O O O Hf O O O O Hf O O Hf Hf Hf O O Hf O Hf Hf O O O O O Hf O O O O O Th Th Th Sr Sr O Th Th O O O O O O O O O Th", "tags": "1000010001111101010001000001111010010001110111011001110010010001001010101112121211112221212222111111221111212121222121221211221211112222222211221111111111111111111111", "positions_angstrom": [[5.285, 4.372, 10.41], [2.27, 1.735, 8.639], [4.449, 5.534, 6.442], [8.019, 7.15, 5.449], [8.524, 3.012, 6.673], [1.218, 3.919, 10.281], [5.318, 6.712, 5.701], [0.569, 9.319, 8.889], [6.514, 10.289, 7.939], [3.067, 0.823, 9.728], [3.218, 6.438, 12.38], [5.697, 8.614, 9.866], [-0.232, 9.026, 13.318], [1.714, 0.611, 12.599], [6.81, 8.898, 8.757], [-0.584, 1.777, 15.3], [5.598, 1.404, 6.076], [8.327, 9.029, 9.388], [6.651, 0.181, 6.341], [6.735, 7.722, 7.647], [9.37, 0.597, 8.093], [0.954, 1.933, 13.247], [8.494, 4.187, 7.786], [1.124, 5.967, 8.564], [9.398, 8.479, 7.14], [2.342, 7.92, 7.418], [1.857, 1.486, 7.051], [10.074, 3.9, 10.322], [4.619, 1.144, 10.012], [2.321, 6.784, 13.684], [5.89, 6.683, 15.589], [7.057, 4.287, 8.486], [4.756, 2.436, 12.196], [2.818, 5.676, 6.348], [5.484, 4.293, 8.831], [6.645, 1.078, 13.938], [4.62, 2.615, 6.574], [8.17, 0.663, 5.904], [8.886, 5.684, 7.37], [5.411, 8.576, 11.451], [2.842, 10.648, 13.648], [6.698, 4.089, 12.681], [1.88, 10.378, 6.819], [4.124, 5.059, 12.598], [9.294, 3.216, 11.496], [1.167, 5.561, 10.128], [4.791, 5.529, 8.037], [0.696, 2.674, 14.758], [6.73, 8.056, 12.196], [1.972, 9.331, 8.053], [1.638, 6.504, 7.098], [4.868, 7.57, 14.609], [0.662, 9.881, 12.272], [5.255, 4.02, 11.997], [9.27, 1.555, 6.769], [6.573, 7.714, 6.027], [4.127, 7.685, 11.844], [0.367, 1.914, 6.492], [4.869, 4.063, 5.842], [5.181, 10.116, 12.038], [4.868, 2.918, 8.176], [9.285, 6.987, 6.488], [3.149, 9.836, 9.045], [5.628, 5.115, 15.908], [9.59, 3.572, 8.814], [6.321, 9.27, 5.554], [5.464, 1.128, 11.382], [9.541, 9.507, 8.396], [2.281, 0.959, 11.127], [3.066, 2.214, 6.254], [2.223, 6.26, 11.077], [0.346, 6.641, 6.096], [5.813, 3.915, 17.5], [7.537, 4.965, 20.034], [6.185, 9.488, 18.515], [2.267, 1.129, 22.644], [5.803, 8.802, 20.655], [7.516, 10.221, 22.165], [4.273, 10.176, 20.005], [5.765, 7.816, 24.178], [9.108, 2.384, 18.903], [4.133, 6.027, 18.567], [2.297, 3.475, 20.122], [6.109, 0.44, 17.166], [9.266, 6.376, 22.655], [2.262, 5.002, 24.129], [7.52, 3.712, 23.751], [8.997, 9.034, 19.588], [4.018, 8.964, 23.749], [7.545, 6.578, 18.736], [0.518, 7.493, 22.363], [4.015, 2.247, 22.358], [4.017, 7.495, 22.36], [2.264, 10.253, 24.112], [2.153, 7.217, 16.527], [7.348, 10.196, 20.077], [7.65, 1.044, 18.429], [9.194, 3.656, 20.418], [0.67, 8.945, 14.707], [0.867, 8.423, 19.154], [9.265, 7.815, 24.178], [2.267, 6.376, 22.655], [5.74, 7.546, 16.943], [0.577, 4.616, 20.038], [4.255, 0.76, 18.248], [9.217, 0.938, 20.545], [5.766, 6.379, 22.652], [2.324, 7.079, 18.586], [9.27, 2.562, 24.172], [7.72, 10.052, 16.149], [7.517, 8.966, 23.75], [0.029, 0.736, 18.373], [7.522, 4.971, 22.172], [0.521, 2.246, 22.353], [0.512, 10.218, 22.165], [5.784, 0.954, 20.568], [5.769, 10.258, 24.121], [3.672, 8.515, 19.003], [4.022, 10.219, 22.166], [9.271, 5.005, 24.129], [0.332, 10.122, 20.047], [2.267, 2.559, 24.178], [7.838, 3.876, 18.187], [0.541, 5.905, 18.407], [4.012, 4.969, 22.172], [4.016, 3.712, 23.753], [9.408, 6.168, 20.485], [5.767, 5.005, 24.123], [3.987, 4.61, 20.017], [5.612, 7.514, 18.985], [9.49, 7.287, 18.722], [2.241, 0.471, 20.234], [7.515, 7.495, 22.361], [9.268, 1.127, 22.645], [5.766, 2.565, 24.174], [0.517, 8.962, 23.749], [5.766, 1.13, 22.646], [2.269, 7.813, 24.181], [9.266, 10.256, 24.12], [7.518, 2.246, 22.358], [2.248, 6.066, 20.437], [5.834, 3.822, 19.656], [0.519, 3.711, 23.751], [0.517, 4.967, 22.17], [2.029, 2.592, 15.673], [0.349, 3.272, 18.427], [5.767, 6.114, 20.573], [4.98, 10.228, 15.581], [-0.485, 10.154, 16.39], [2.284, 1.966, 18.034], [3.095, 9.009, 15.32], [4.308, 2.024, 14.611], [8.096, 6.098, 12.396], [1.841, 10.383, 16.619], [6.753, 9.229, 14.284], [0.495, 6.464, 15.167], [8.964, 9.962, 13.612], [3.885, 3.553, 18.036], [9.769, 7.768, 16.737], [5.903, 2.322, 16.45], [10.048, 5.582, 10.583], [7.317, 6.951, 14.804], [9.93, 7.454, 13.184], [0.215, 4.239, 14.569], [7.033, 1.367, 11.25], [8.267, 1.95, 13.051]]}, "run_times": ["melt and quench of 2 cells with the learned potential PET-MAD, 64 runs (166 atoms): 2,112 to 5,669 s each on 4 vCPUs (AMD EPYC, Intel Xeon).", "r²SCAN relaxation, 128 runs (166 atoms): 172 to 1,540 s each on 16 vCPUs (AMD EPYC, Intel Xeon).", "HSE06 single point, 4 runs (166 atoms): 456 to 964 s each on 16 vCPUs (AMD EPYC, Intel Xeon)."]}